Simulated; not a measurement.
{"formula": "Pd6PtAg5", "space_group": "Immm", "property": "orbital make-up of the electronic states", "method": {"name": "r²SCAN, with Löwdin's projections of the states", "program": "our DFT code", "known_error": "In our tests on 61 crystals, our DFT code and VASP agreed within 0.05 eV on a centre and 1 point on a share nine times in ten, but another choice of orbitals often changes a share by 10 to 60% of itself, and typically moves a centre by 0.1 eV, or by 0.3 for an early metal's d and 0.7 for a metal's p."}, "notes": ["Our DFT code projects the states on free atoms' orbitals, made orthogonal by Löwdin's method, and our own script averages over energy, so counts and shares are approximate.", "A shell's centre is the mean energy of the middle 80% of its filled states, over all its element's atoms, and its marks are the means around their 10% and 90% points. Its count includes its share of the bonds, so a formally empty shell has one too.", "Energies are from the Fermi level, and states are counted down to −12 eV. A shell may have gaps between its marks, so its centre is a mean and needn't be a level. Weight in a distant band can pull a mark far out, and the centre too.", "Densities of states are of both spins, and are converged to about 5%, except beside narrow peaks and in dips. Those at the Fermi level are averaged over about 0.1 eV, so beside a steep edge they take in its tail.", "The rest of the states lies in shells that aren't named, such as most elements' outer s, or in no orbital, as between the atoms. Most metals' empty p shells aren't projected on, so their neighbours' counts and shares take in part of that weight.", "These states are calculated without spin–orbit coupling, which would split Pt 5d."], "values": {"filled_shells": {"Pd 4d": {"electrons_per_atom": 9.4, "centre_eV": -2.1, "lower_mark_eV": -4.5, "upper_mark_eV": -0.6}, "Pt 5d": {"electrons_per_atom": 9.1, "centre_eV": -2.52, "lower_mark_eV": -4.9, "upper_mark_eV": -0.4}, "Ag 4d": {"electrons_per_atom": 9.8, "centre_eV": -4.26, "lower_mark_eV": -5.4, "upper_mark_eV": -2.1}}, "states_at_the_fermi_level_per_eV_per_atom": 0.69, "mean_states_per_eV_per_atom_in_ranges_from_the_fermi_level": {"−1.5 to 0 eV": 1.6, "−0.3 to 0 eV": 0.95, "0 to 0.3 eV": 0.49, "0 to 1.5 eV": 0.31}, "shares_at_the_fermi_level_percent": {"Pd 4d": 61, "Pt 5d": 18, "Ag 4d": 5, "the rest": 16}, "states_at_the_fermi_level_per_eV_per_atom_of_its_element": {"Pd 4d": 0.84, "Pt 5d": 1.45, "Ag 4d": 0.089}}, "structure": {"cell": {"a": 3.97, "b": 7.98, "c": 11.992}, "sites": [["Pd", "4g", 0, 0.2416, 0], ["Pd", "8l", 0, 0.2529, 0.3343], ["Pt", "2b", 0, 0.5, 0.5], ["Ag", "2c", 0.5, 0.5, 0], ["Ag", "4i", 0, 0, 0.1688], ["Ag", "4j", 0.5, 0, 0.3358]], "relaxed_in": "r²SCAN", "starting_structure": "a calculated one from the Alexandria database"}, "ground_state": {"method": "r²SCAN", "program": "our DFT code", "energy_above_hull_meV_per_atom": 28, "magnetic_order": "none"}, "notes_on_the_results": {"notes": ["Within 1.5 eV of the Fermi level the density of states, per eV and atom and averaged over about 0.1 eV, is highest (2.25) at −0.75 eV. Within 1.5 eV of the Fermi level it is lowest (0.23) at the upper end of that range."]}, "run_times": {"this_property": ["Our DFT code, r²SCAN single point with density of states (12 atoms, 10×10×10 k-mesh, 19×19×19 k-mesh for the density of states): 3.4 min on 16 vCPUs (Intel Xeon)."]}}